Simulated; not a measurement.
{"formula": "CaGa2S4", "space_group": "Cccm", "property": "orbital make-up of the electronic states", "method": {"name": "r²SCAN, with Löwdin's projections of the states", "program": "our DFT code", "known_error": "In our tests on 61 crystals, our DFT code and VASP agreed within 0.05 eV on a centre and 1 point on a share nine times in ten, but another choice of orbitals often changes a share by 10 to 60% of itself, and typically moves a centre by 0.1 eV, or by 0.3 for an early metal's d and 0.7 for a metal's p."}, "notes": ["Our DFT code projects the states on free atoms' orbitals, made orthogonal by Löwdin's method, and our own script averages over energy, so counts and shares are approximate.", "A shell's centre is the mean energy of the middle 80% of its filled states, over all its element's atoms, and its marks are the means around their 10% and 90% points. Its count includes its share of the bonds, so a formally empty shell has one too.", "Energies are from the valence-band top, and states are counted down to −17 eV. A shell may have gaps between its marks, so its centre is a mean and needn't be a level. Weight in a distant band can pull a mark far out, and the centre too.", "The shares of the highest filled and the lowest empty state are means over any states that are degenerate with them. Those within 0.3 eV can differ, since a flatter band nearby can outweigh that state.", "The rest of the states lies in shells that aren't named, such as most elements' outer s, or in no orbital, as between the atoms. Most metals' empty p shells aren't projected on, so their neighbours' counts and shares take in part of that weight.", "The empty d shell of Ca is projected on for the shares, and not for the counts.", "The d shell of Ca is wide enough to take in part of the neighbours' states, so its weight in the filled states can be too high.", "The remaining notes are on the crystal's structure and ground state.", "A real form can lie above another if it is made at high pressure or temperature. DFT can also misrank two forms, as r²SCAN puts rutile above anatase, and hcp Co above bcc.", "The gap in r²SCAN is typically 20 to 30% too narrow, by our tests."], "caution": "The crystal's structure or ground state is in some doubt; see the notes after the results.", "structure": {"cell": {"a": 6.01, "b": 10.151, "c": 10.178}, "sites": [["Ca", "4a", 0, 0, 0.25], ["Ga", "8l", 0.0015, 0.2661, 0], ["S", "8k", 0.25, 0.25, 0.1697], ["S", "8l", 0.227, 0.9187, 0]], "relaxed_in": "r²SCAN", "starting_structure": "a calculated one from the Materials Project"}, "values": {"filled_shells": {"Ga 4s": {"electrons_per_atom": 0.9, "centre_eV": -7.02, "lower_mark_eV": -13.2, "upper_mark_eV": -3.7}, "Ga 4p": {"electrons_per_atom": 1.7, "centre_eV": null, "lower_mark_eV": null, "upper_mark_eV": -1.5}, "S 3p": {"electrons_per_atom": 4.8, "centre_eV": -1.99, "lower_mark_eV": -4.8, "upper_mark_eV": -0.6}}, "shares_within_0.3_eV_of_the_valence_band_top_percent": {"S 3p": 94, "Ca 3d": 2, "Ga 4p": 1, "the rest": 2}, "shares_within_0.3_eV_of_the_conduction_band_bottom_percent": {"Ga 4s": 43, "S 3p": 26, "Ca 3d": 14, "Ga 4p": 6, "the rest": 11}, "shares_of_the_highest_filled_state_percent": {"S 3p": 96, "Ca 3d": 1, "Ga 4p": 1, "the rest": 2}, "shares_of_the_lowest_empty_state_percent": {"Ga 4s": 47, "S 3p": 26, "Ca 3d": 20, "Ga 4p": 1, "the rest": 7}}, "ground_state": {"method": "r²SCAN", "program": "our DFT code", "energy_above_hull_meV_per_atom": 18, "magnetic_order": "none"}, "notes_on_the_results": {"notes": ["Part of Ga 4p lies far down, among the s bands, which pull its lower mark down to −12.6 eV, and can pull its centre too, which comes out at −6.10 eV, so neither is given as a value.", "The remaining notes are on the crystal's structure and ground state.", "The crystal lies 18 meV per atom above another structure of this formula, one from the Materials Project in space group Fddd."]}, "run_times": {"this_property": ["Our DFT code, r²SCAN single point with density of states, 2 runs (14 atoms, 75 k-points, 726-point k-mesh for the density of states): 20 to 22 s each on 16 vCPUs (AMD EPYC).", "Of these, the runs added for the analysis of the shells (methods run: r²SCAN) used 5.3 vCPU-minutes.", "Of these, the runs added for the analysis of the band edges (methods run: r²SCAN) used 5.9 vCPU-minutes.", "A calculation may also rest on runs that weren't added for it."]}}